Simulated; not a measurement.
{"formula": "CuGe2As3", "space_group": "Cc", "property": "plasma frequency and Fermi velocity", "method": {"name": "r²SCAN", "program": "The DFT code and BoltzTraP2 26.3.1", "known_error": "In our tests on 28 metals, its plasma frequencies missed the measured ones by 13% in the median and were mostly too high, most of all in the magnets Fe and FeSn, at 1.7 and 2.6 times the measured."}, "notes": ["BoltzTraP2 interpolated the bands from 4906 irreducible k-points. The sums over the Fermi surface are at 300 K, without spin–orbit coupling. The plasma frequency is Drude's, unscreened. All electrons are taken to have one mean free path λ, which isn't calculated. Correlations that make electrons heavier are left out."], "caution": "Some of these results are doubtful; see the notes after them.", "values": {"plasma_frequency_eV": 0.82, "rms_fermi_velocity_1e5_m_per_s": 4.46, "resistivity_times_mean_free_path_1e-16_ohm_m2": 349, "lowest_plasma_frequency_eV": 0.62, "highest_plasma_frequency_eV": 1.08, "resistivity_times_mean_free_path_along_best_axis_1e-16_ohm_m2": 208, "resistivity_times_mean_free_path_along_worst_axis_1e-16_ohm_m2": 553}, "structure": {"cell": {"a": 6.841, "b": 11.891, "c": 6.861, "beta": 109.19}, "sites": [["Cu", "4a", 0, 0.0835, 0], ["Ge", "4a", 0.0003, 0.2486, 0.509], ["Ge", "4a", 0.0206, 0.4179, 0.0104], ["As", "4a", 0.3654, 0.0818, 0.128], ["As", "4a", 0.3848, 0.254, 0.6248], ["As", "4a", 0.3942, 0.4224, 0.1394]], "relaxed_in": "r²SCAN", "starting_structure": "a calculated one from the Alexandria database"}, "ground_state": {"method": "r²SCAN", "program": "dft", "energy_above_hull_meV_per_atom": 0, "magnetic_order": "none"}, "notes_on_the_results": {"notes": ["The plasma frequency is 1.08 eV at 5° from the normal to the ab plane, 0.68 at 5° from a and 0.62 along b, with a root mean square of 0.82.", "The resistivity times λ is 208 × 10⁻¹⁶ Ω m² at 3° from the normal to the ab plane, 503 at 3° from a and 553 along b, with a harmonic mean of 349.", "In this method it has few carriers, whose number rests on a slight overlap of the bands, so these figures are only rough."]}, "run_times": {"this_property": ["r²SCAN single point with band energies, 13 runs (12 atoms, 192 k-points): from 26 s (bands at 94 k-points) to 1.9 min (bands at 1,226 k-points) on 16 vCPUs (AMD EPYC), summing to 14 min.", "BoltzTraP2, band interpolation and Boltzmann transport, 4 runs (12 atoms, 5 bands): from 3 s (251 irreducible k-points) to 15 s (1,810 irreducible k-points) on 4 vCPUs (AMD EPYC), summing to 26 s.", "BoltzTraP2, band interpolation and Boltzmann transport (12 atoms, 5 bands, 4,906 irreducible k-points): 53 s on 32 vCPUs (Intel Xeon).", "Together these used 4.3 vCPU-hours."]}}